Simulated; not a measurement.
{"formula": "Sc2(SeO3)3·3H2O", "space_group": "R3c", "property": "piezoelectric response", "method": {"name": "r²SCAN, from the Berry phases and stresses of strained cells, the Born charges and the vibrations at Γ, at 0 K", "program": "dft", "known_error": "In our tests of r²SCAN on three crystals like wurtzite, d₃₃ was 2 to 20% from the measured one, and a soft crystal's coefficients, or those whose electrons' and atoms' parts largely cancel, can be much further off."}, "notes": ["The H nuclei's zero-point motion is left out, and can change the response greatly where a hydrogen bond is short or a group of atoms turns easily.", "The coefficients are the independent ones of one domain, in Voigt's notation, with x along a and y in the plane of a and b. e is for a held strain, and d for a free crystal. Both change sign in the inverted crystal.", "The remaining notes are on the crystal's structure and ground state.", "The gap in r²SCAN is typically 20 to 30% too narrow, by our tests."], "structure": {"cell": {"a": 9.664, "c": 20.813}, "sites": [["Sc", "6a", 0, 0, 0], ["Sc", "6a", 0, 0, 0.2358], ["H", "18b", 0.0307, 0.4457, 0.1075], ["H", "18b", 0.1199, 0.2038, 0.3912], ["Se", "18b", 0.1636, 0.3871, 0.2835], ["O", "18b", 0.0641, 0.1955, 0.4311], ["O", "18b", 0.05, 0.2058, 0.7898], ["O", "18b", 0.1845, 0.4694, 0.7187], ["O", "18b", 0.182, 0.4759, 0.8446]], "relaxed_in": "r²SCAN", "starting_structure": "a measured one from the Crystallography Open Database"}, "values": {"largest_longitudinal_e_C_per_m2": 0.71, "largest_longitudinal_d_pC_per_N": 14.0, "largest_shear_d_pC_per_N": 14.2, "size_of_hydrostatic_d_pC_per_N": 11.6, "largest_longitudinal_g_mV_m_per_N": 177, "largest_thickness_coupling_k2_percent": 11.6, "largest_shear_thickness_coupling_k2_percent": 6.1, "largest_clamped_film_e31f_C_per_m2": 0.32, "largest_harvesting_figure_GPa": 1.5, "e_C_per_m2": {"e15": 0.1, "e22": -0.18, "e31": 0.22, "e33": 0.71}, "d_pC_per_N": {"d15": 5.8, "d22": -5.0, "d31": -1.2, "d33": 14.0}, "elastic_constants_GPa": {"C11": 74.0, "C12": 28.2, "C13": 24.7, "C33": 54.8, "C44": 31.0, "C14": -8.4}}, "ground_state": {"method": "r²SCAN", "program": "dft", "energy_above_hull_meV_per_atom": 0, "magnetic_order": "none"}, "notes_on_the_results": {"notes": ["The longitudinal e is largest in size along c, at +0.71 C/m². Of that, +0.15 comes from the electrons with the atoms held, and +0.56 from the atoms' shifts, to which the vibration at 261 cm⁻¹ (51% O and 36% Sc, by kinetic energy) gives +0.59.", "A plate's most nearly longitudinal thickness vibration has a coupling k² of up to 11.6%, with the plate's normal along c. Along it, the static permittivity with the cell held is 7.9, and the stiffness against stretching is 55 GPa. A shear thickness vibration's k² is up to 6.1%, with the normal along (x, y, z) = (0.00, 0.60, 0.80). Its motion is along (x, y, z) = (0.00, −0.68, 0.73), with an e of 0.30 C/m² in size and a stiffness at zero field of 20.4 GPa. The static permittivity along that normal is 7.6.", "In a film that its substrate holds in the plane, the transverse coefficient e₃₁,f, which is the charge on its faces for a stretch in the plane, is up to 0.32 C/m² in size, with the film's normal along (x, y, z) = (0.00, 0.94, 0.34). With that normal, e₃₁,f is +0.32 C/m² for a stretch along (x, y, z) = (1.00, 0.00, 0.00), against +0.20 for one across that. Of the +0.32, −0.08 comes from the electrons with the atoms held, and +0.40 from the atoms' shifts. The harvesting figure e₃₁,f²/ε is up to 1.5 GPa, with the normal along (x, y, z) = (0.00, 0.95, 0.32), where the film's relative permittivity is 7.4.", "In size, the largest longitudinal d is 14.0 pC/N, along c. The largest voltage coefficient g of a plate with electrodes on its faces, which is d over the free crystal's permittivity, both along its normal, is 177 mV m/N, along c. The largest shear coefficient of any cut is 14.2 pC/N in size, with the field along (x, y, z) = (0.00, 0.72, 0.69), and the shear in a plane that contains the field. The hydrostatic coefficient, which is the polarisation that an equal pressure on all sides gives, is 11.6 pC/N in size. For a field along the polar axis, in whichever sense gives the larger result, the least of the three principal strain coefficients is −1.2 pC/N."]}, "run_times": {"this_property": ["r²SCAN DFPT Γ-point phonons, permittivity and Born charges with their ground state (46 atoms, 3×3×3 k-mesh, further k-points of its own for the field's response): 80 s on 16 vCPUs (AMD EPYC).", "r²SCAN single point with Berry-phase polarisation (46 atoms, 3×3×3 k-mesh): 58 s on 4 vCPUs (Intel Xeon).", "r²SCAN single point with Berry-phase polarisation, 4 runs (46 atoms, 3×3×3 k-mesh): 8 to 23 s each on 16 vCPUs, summing to 62 s.", "Together these used 42 vCPU-minutes."]}}